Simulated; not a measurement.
{"formula": "Cs2YPu3O12", "space_group": "C2/m", "property": "effective masses", "method": {"name": "r²SCAN without spin–orbit coupling or phonons, as the bare bands' conductivity masses, averaged over each edge's carriers at 300 K", "program": "The DFT code and BoltzTraP2 26.3.1"}, "notes": ["A carrier's mass is the harmonic mean over directions.", "The distance to the next band is the least at one k-point, among the states within 0.1 eV of the edge.", "A density-of-states mass is that of one band with both spins which would hold as many carriers.", "The moments are held in their order, which a real crystal may have lost at 300 K. Another order, even of nearly the same energy, can halve or double a heavy mass.", "In reality an actinide's 5f bands are much changed by spin–orbit coupling and by correlation, which are left out, so the figures for any edge that is made of them are only a rough guide.", "Coordinates of k are in the reciprocal axes of the conventional cell.", "The remaining notes are on the crystal's structure and ground state.", "A partly filled 5f shell has several states in r²SCAN, and a calculation can end in one that is up to 0.1 eV per atom above the lowest, with another gap and another ranking of the magnetic orders. An order of the 5f electrons can distort a crystal far more here than it really does: in our tests it strained a cubic one by 3.5%.", "r²SCAN puts the filled 5f levels of plutonium too high and the empty ones too low, so the real gap may be much wider than r²SCAN's, as it was by 1.5 to 2 eV in our tests of three dioxides.", "With spin–orbit coupling a gap in r²SCAN is usually too narrow, so it needn't be nearer the real one than the gap without.", "r²SCAN can choose the wrong magnetic order, or give one to a crystal that really has none."], "caution": "Some of these results are doubtful; see the notes after them.", "structure": {"cell": {"a": 13.16, "b": 7.91, "c": 7.732, "beta": 122.88}, "sites": [["Cs", "4i", 0.3728, 0, 0.6044], ["Y", "2a", 0, 0, 0], ["Pu", "2c", 0, 0, 0.5], ["Pu", "4e", 0.25, 0.25, 0], ["O", "4i", 0.0693, 0, 0.3334], ["O", "4i", 0.3131, 0, 0.0755], ["O", "8j", 0.1178, 0.1831, 0.6792], ["O", "8j", 0.1373, 0.2044, 0.0739]], "relaxed_in": "r²SCAN", "starting_structure": "a calculated one from the Alexandria database"}, "values": {"electron_mass_mₑ": 5.3, "electron_masses_by_direction_mₑ": {"at 21° from the normal to the ab plane": 2.4, "along b": 8.5, "along [10−1]": 30}, "electron_density_of_states_mass_mₑ": 3.6, "effective_density_of_conduction_states_at_300_K_per_cm3": 1.7e+20, "conduction_bottom_at": "Γ", "distance_to_the_next_conduction_band_of_its_spin_eV": 0.06, "distance_to_the_conduction_bottom_of_the_other_spin_eV": 0.44, "hole_mass_mₑ": 6.6, "hole_masses_by_direction_mₑ": {"at 26° from the normal to the ab plane": 3.9, "along b": 6.5, "at 5° from [10−1]": 21}, "hole_density_of_states_mass_mₑ": 5.5, "effective_density_of_valence_states_at_300_K_per_cm3": 3.2e+20, "valence_top_at": "near k = (0, 0.42, 0)", "distance_to_the_next_valence_band_of_its_spin_eV": 0.01, "distance_to_the_valence_top_of_the_other_spin_eV": 0.8}, "ground_state": {"method": "r²SCAN", "program": "dft", "energy_above_hull_meV_per_atom": 78, "magnetic_order": "ferromagnetic", "kind_of_order_is_decided_in_this_method": false}, "notes_on_the_results": {"notes": ["HSE06 puts the conduction bottom at zone-boundary point k = (1, 0, −0.5), so the electrons' masses may differ from these.", "HSE06 puts the valence top at Γ, so the holes' masses may differ from these.", "The gap of these bands, 0.75 eV, is well under HSE06's, 2.20, so their edges may be other states than the real ones, or have other shapes.", "The remaining notes are on the crystal's structure and ground state.", "The crystal's relaxation began in space group R-3m with 18 atoms in the primitive cell, and didn't keep that symmetry.", "The ground state's moments on plutonium are the spins alone, without the orbital moments that spin–orbit coupling brings. The real moments on plutonium, and their order, may be quite different, or they may vanish.", "The magnetic order is undecided, since an order that lay near or below parallel spins in rougher runs has no final run on this structure."], "on_the_method": {"known_error": "We have no test on magnets or on bands as narrow as its electrons' and holes', whose masses depend strongly on the functional, and whose real carriers often hop as small polarons."}}, "run_times": {"this_property": ["r²SCAN single point with band energies, 6 runs (18 atoms, 5×5×5 k-mesh, spin-polarised): from 49 s (bands at 1 k-point) to 3.0 min (bands at 320 k-points) on 16 vCPUs (Intel Xeon), summing to 11 min.", "BoltzTraP2, band interpolation and Boltzmann transport (18 atoms, 8 bands, 327 irreducible k-points): 5 s on 4 vCPUs (AMD EPYC).", "Together these used 2.9 vCPU-hours."]}}